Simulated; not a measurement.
{"formula": "K2TcF6", "space_group": "P-3m1", "property": "band gap", "method": {"name": "HSE06, without phonons or spin–orbit coupling", "program": "dft", "known_error": "In our one test on a magnet of a 4d or 5d metal HSE06's gap was about 2 eV wider than the measured one, and in 44 magnetic insulators of 3d metals it missed by 0.7 eV on average."}, "notes": ["Whether the gap is direct is judged in the zone of the magnetic cell, which is twice as large as the crystal's primitive cell and folds its bands.", "Excitations within a partly filled d shell can absorb light far below this gap.", "The remaining notes are on the crystal's structure and ground state.", "r²SCAN can choose the wrong magnetic order, or give one to a crystal that really has none."], "values": {"band_gap_eV": 4.42, "gap_type": "indirect", "least_direct_gap_eV": 4.48}, "structure": {"cell": {"a": 5.792, "c": 4.582}, "sites": [["K", "2d", "1/3", "2/3", 0.2934], ["Tc", "1a", 0, 0, 0], ["F", "6i", 0.1625, 0.8375, 0.7696]], "relaxed_in": "r²SCAN", "starting_structure": "a measured one from the Crystallography Open Database"}, "ground_state": {"method": "r²SCAN", "program": "dft", "energy_above_hull_meV_per_atom": 0, "band_gap_eV": 2.81, "magnetic_order": "antiferromagnetic"}, "run_times": {"this_property": ["HSE06 single point with band energies (18 atoms, 30 k-points, bands at 6 k-points, spin-polarised): 41 s on 16 vCPUs (AMD EPYC)."]}}